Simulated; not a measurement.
{"material": "amorphous Zn₇₃In₁₃Hf₉Sn₅ oxide", "family": "amorphous oxide semiconductors", "design": {"base": "Zn", "second": "Sn", "second_percent": 5, "third": "In", "third_percent": 13, "fourth": "Hf", "fourth_percent": 9}, "nominal_atomic_percent": {"Hf": 4.08, "In": 5.9, "O": 54.65, "Sn": 2.27, "Zn": 33.11}, "method": "One cell of this glass, which learned potentials quenched from the melt and DFT then relaxed. One cell's values scatter about the glass's. Springs kept the hot anions from pairing. So fast a quench leaves more disorder than a real glass has, and the composition may really crystallise or unmix. VASP then calculated the cells in r²SCAN+rVV10 at one k-point, without spin. A cell counts as relaxed if no force is over 0.15 eV/Å. A learned potential proposes how the ions follow a strain or a field, and directions in which it slides are pinned. That can leave one cell's modulus a fifth too high. The moduli are Voigt's averages, an upper bound. Neighbours are counted within 1.32 times the cation's usual distance to its three nearest anions, and their means are over the cations. The mean bond length averages each kind of bond's median. The formation energy is from the elements' crystals and molecules, whose runs had their own cutoff and k-meshes, with no correction. The electrons' responses are plain r²SCAN's. ε∞ is from our DFT code, by perturbation theory on a 3×3×3 mesh, with the cells as VASP had relaxed them. The ions' part of κ is VASP's, with Born charges from a finite field at one k-point. The spectrum is VASP's, of independent electrons on a 3×3×3 mesh, with the empty bands raised by HSE06's shift. Tauc's line is fitted where α is 30,000 to 200,000 per cm, and no gap is given where it ends well below the cells' lowest transitions. The index is at 633 nm, from our DFT code's ε∞, with that spectrum's dispersion.", "check_against_measurements": {"summary": "Against measurements on dense films and bulk glasses of oxides and oxynitrides, this method's mean error, and its root-mean-square error in a change, were: density 1% low and 5% (45 cases); Young's modulus 18% low and 21% (29 cases); index 1% high and 3% (34 cases); dielectric constant κ 3% low and 37% (76 cases); Tauc gap 13% low and 23% (31 cases, and 1 with no value). Over amorphous materials of all sorts, they were 1% high and 2% for 50 bond lengths, and 1% high and 13% for 53 coordination numbers. No formation energy or thermal conductivity was compared. Those cases had ε∞ from VASP's finite field at one k-point, so the index and κ with our DFT code's ε∞ haven't been compared with measurements.", "properties": {"density": {"bar": "met", "least_change_taken_as_resolved": "12%"}, "Young's modulus": {"bar": "missed, with an error in a change of 21% (23% among films), against a bar of 11% and 64% for predicting no change", "least_change_taken_as_resolved": "26%"}, "refractive index": {"bar": "missed, with an error in a change of 4.1% among films, against a bar of 3.5% and 19% for predicting no change", "least_change_taken_as_resolved": "7%"}, "dielectric constant κ": {"bar": "missed, with an error in a change of 37% (45% among films), against a bar of 15% and 90% for predicting no change", "least_change_taken_as_resolved": "57%"}, "mean bond length": {"bar": "missed, with an error in a change of 2.7% among films, against a bar of 2% and 22% for predicting no change", "least_change_taken_as_resolved": "4%"}, "mean coordination number": {"bar": "missed, with an error in a change of 13% (15% among films), against a bar of 10% and 69% for predicting no change", "least_change_taken_as_resolved": "17%"}}}, "atoms_in_the_cell": {"Hf": 4, "In": 6, "O": 54, "Sn": 2, "Zn": 33}, "density_g_per_cm3": 6.355, "youngs_modulus_gpa": 107.719, "mean_coordination": 4.733, "mean_bond_length_angstrom": 2.032, "formation_energy_ev_per_atom": -1.85, "static_dielectric_constant": 17.16, "refractive_index": 2.112, "bulk_modulus_gpa": 110.58, "shear_modulus_gpa": 40.264, "electronic_dielectric_constant": 4.246, "hse06_gap_between_levels_at_gamma_ev": 2.717, "failures": [], "structure_from_the_learned_potential": {"cubic_cell_side_angstrom": 10.708, "positions_angstrom": {"Hf": [[10.292, 4.756, 4.902], [7.727, 0.04, 6.132], [7.016, 1.842, 9.239], [4.154, 4.373, 0.146]], "In": [[1.772, 4.713, 8.072], [5.009, 10.04, 8.433], [0.942, 9.483, 0.931], [9.401, 4.667, 8.505], [6.449, 8.986, 0.389], [4.027, 0.669, 0.568]], "O": [[5.112, 1.508, 2.234], [5.601, 7.376, 6.81], [7.677, 3.426, 8.275], [8.585, 5.033, 10.556], [0.043, 10.404, 9.775], [2.303, 0.442, 1.745], [7.205, 6.96, 4.677], [3.201, 10.636, 9.172], [7.132, 7.283, 1.63], [2.724, 6.381, 6.981], [1.789, 8.36, 2.516], [6.003, 3.294, 10.664], [2.302, 5.083, 10.126], [9.445, 0.522, 5.249], [0.542, 3.992, 6.485], [0.213, 3.256, 9.124], [5.207, 8.124, 9.308], [5.595, 10.091, 6.488], [3.583, 1.748, 4.735], [2.071, 8.23, 10.149], [8.082, 0.554, 8.077], [0.42, 2.744, 4.139], [7.794, 5.979, 7.926], [5.907, 0.231, 10.127], [4.943, 5.073, 8.949], [8.338, 2.447, 2.417], [8.313, 8.899, 6.917], [8.633, 1.843, 10.495], [4.538, 9.684, 3.958], [2.621, 4.269, 4.478], [0.229, 6.122, 8.572], [5.439, 4.554, 5.87], [9.666, 8.295, 3.738], [10.445, 7.513, 0.808], [7.37, 10.114, 1.89], [0.446, 9.084, 7.389], [4.565, 6.161, 0.943], [3.151, 3.762, 1.783], [7.156, 9.59, 4.472], [8.529, 3.939, 5.009], [6.726, 1.571, 5.043], [8.073, 8.436, 9.795], [5.295, 1.751, 7.866], [0.357, 3.095, 1.385], [3.112, 3.369, 7.234], [10.311, 0.056, 2.012], [0.098, 5.4, 3.087], [4.469, 9.222, 1.153], [1.553, 1.279, 7.063], [1.303, 0.083, 4.457], [5.83, 4.199, 3.035], [3.271, 2.456, 10.168], [10.272, 6.484, 5.82], [4.51, 6.967, 3.988]], "Sn": [[5.648, 8.347, 5.076], [1.921, 2.659, 5.617]], "Zn": [[0.575, 10.598, 6.212], [2.991, 0.09, 3.641], [3.805, 7.712, 0.066], [0.964, 6.619, 10.321], [3.758, 5.602, 5.297], [6.082, 0.159, 3.244], [7.143, 7.785, 8.174], [1.538, 3.203, 10.654], [9.352, 9.481, 8.632], [4.985, 1.246, 5.937], [0.815, 1.543, 2.499], [1.638, 9.61, 8.795], [8.636, 0.721, 1.383], [4.302, 6.729, 8.092], [6.657, 3.535, 4.678], [6.528, 2.831, 1.796], [5.8, 6.109, 2.567], [8.665, 6.936, 0.36], [0.272, 7.228, 2.728], [1.557, 4.271, 2.676], [10.426, 10.0, 3.804], [5.041, 3.692, 7.528], [10.293, 1.502, 9.453], [8.875, 7.733, 5.465], [2.995, 1.718, 8.366], [9.119, 2.158, 4.196], [3.648, 8.292, 2.753], [7.947, 8.47, 2.935], [9.233, 3.55, 0.967], [4.135, 3.108, 3.329], [6.853, 4.901, 9.483], [0.867, 7.249, 7.009], [6.891, 5.784, 6.221]]}}, "structure_relaxed_by_dft": {"cubic_cell_side_angstrom": 10.68, "positions_angstrom": {"Hf": [[10.243, 4.722, 4.872], [7.692, 0.024, 6.134], [7.01, 1.841, 9.232], [4.171, 4.386, 0.144]], "In": [[1.785, 4.71, 8.055], [5.01, 10.036, 8.415], [0.935, 9.454, 0.935], [9.406, 4.631, 8.415], [6.434, 8.962, 0.392], [4.015, 0.67, 0.571]], "O": [[5.073, 1.514, 2.237], [5.61, 7.335, 6.787], [7.678, 3.396, 8.217], [8.583, 5.018, 10.493], [0.055, 10.377, 9.759], [2.283, 0.442, 1.728], [7.178, 6.907, 4.622], [3.199, 10.614, 9.152], [7.13, 7.278, 1.62], [2.721, 6.375, 6.959], [1.782, 8.349, 2.547], [6.003, 3.277, 10.62], [2.327, 5.089, 10.091], [9.412, 0.515, 5.257], [0.5, 3.982, 6.501], [0.251, 3.249, 9.113], [5.203, 8.116, 9.277], [5.568, 10.059, 6.465], [3.552, 1.758, 4.727], [2.064, 8.218, 10.135], [8.07, 0.514, 8.08], [0.377, 2.741, 4.145], [7.801, 5.951, 7.877], [5.9, 0.242, 10.116], [4.943, 5.061, 8.918], [8.313, 2.456, 2.419], [8.283, 8.862, 6.885], [8.632, 1.852, 10.467], [4.529, 9.655, 3.953], [2.55, 4.274, 4.47], [0.23, 6.106, 8.554], [5.416, 4.52, 5.838], [9.656, 8.276, 3.743], [10.427, 7.519, 0.819], [7.34, 10.109, 1.889], [0.439, 9.057, 7.375], [4.58, 6.164, 0.95], [3.125, 3.791, 1.768], [7.151, 9.545, 4.47], [8.46, 3.95, 5.029], [6.691, 1.534, 4.976], [8.054, 8.416, 9.767], [5.318, 1.73, 7.836], [0.359, 3.084, 1.388], [3.099, 3.35, 7.207], [10.278, 0.042, 2.017], [0.015, 5.364, 3.034], [4.459, 9.205, 1.156], [1.512, 1.278, 7.072], [1.305, 0.128, 4.464], [5.786, 4.188, 3.003], [3.296, 2.465, 10.147], [10.255, 6.449, 5.793], [4.489, 6.941, 3.984]], "Sn": [[5.639, 8.31, 5.06], [1.884, 2.643, 5.612]], "Zn": [[0.528, 10.575, 6.212], [2.985, 0.08, 3.622], [3.795, 7.694, 0.06], [0.957, 6.596, 10.304], [3.743, 5.573, 5.272], [6.077, 0.184, 3.259], [7.132, 7.746, 8.15], [1.563, 3.199, 10.651], [9.328, 9.454, 8.619], [4.955, 1.24, 5.914], [0.797, 1.541, 2.499], [1.644, 9.584, 8.765], [8.617, 0.728, 1.373], [4.299, 6.726, 8.064], [6.613, 3.5, 4.632], [6.51, 2.815, 1.786], [5.829, 6.105, 2.588], [8.66, 6.91, 0.351], [0.273, 7.196, 2.745], [1.529, 4.285, 2.659], [10.411, 9.978, 3.813], [5.029, 3.668, 7.506], [10.294, 1.5, 9.42], [8.846, 7.689, 5.444], [2.944, 1.723, 8.366], [9.06, 2.144, 4.2], [3.646, 8.254, 2.744], [7.95, 8.474, 2.922], [9.216, 3.559, 0.957], [4.094, 3.101, 3.309], [6.861, 4.893, 9.434], [0.856, 7.228, 6.987], [6.895, 5.727, 6.178]]}}, "run_times": ["r²SCAN response to a field in our DFT code, 4 runs (99 to 102 atoms): 32 to 37 s each on one H100."]}